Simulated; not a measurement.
{"formula": "GaAl3P4", "space_group": "P-43m", "property": "vacancy", "of": {"defect": "Ga vacancy", "charge": 0}, "method": {"name": "r²SCAN supercell, relaxed in a fixed cell", "program": "dft", "known_error": "In 25 pure metals the vacancy's energy was 0.3 eV from the measured one on average and up to 1.1 eV off, and five vacancies other than O's in compounds with a gap were 0.2 to 1.1 eV too low; no alloy or metallic compound was checked, and of magnetic compounds only two oxides, whose O vacancies were 0.3 and 0.9 eV too high."}, "notes": ["It is in a supercell of 64 atoms that repeats every 10.9 Å.", "In the compound the chemical potential of Ga is at most its element's, and wherever it is lower, the vacancy costs less by as much.", "Only the neutral defect was calculated, though in a crystal with a gap a charged one may cost less.", "The remaining notes are on the crystal's structure and ground state.", "The gap in r²SCAN is typically 20 to 30% too narrow, by our tests."], "structure": {"cell": {"a": 5.474}, "sites": [["Ga", "1a", 0, 0, 0], ["Al", "3c", 0, 0.5, 0.5], ["P", "4e", 0.2502, 0.2502, 0.2502]], "relaxed_in": "r²SCAN", "starting_structure": "an ordered model of a disordered alloy, made by putting other elements into a structure from the Materials Project or the Crystallography Open Database and relaxing it with the learned potential PET-OMat"}, "values": {"formation_energy_with_its_atom_put_in_its_element_eV": 4.97, "the_same_with_no_atom_moved_eV": 5.0, "element_as": "α-Ga (space group Cmce)", "change_of_net_moment_muB": 3.0}, "ground_state": {"method": "r²SCAN", "program": "dft", "energy_above_hull_meV_per_atom": 3, "magnetic_order": "none"}, "notes_on_the_results": {"notes": ["Relaxing moves the nearest atoms: 4 P by under 0.01 Å.", "The crystal's gap in r²SCAN is 1.94 eV, and the vacancy leaves 3.0 empty states in it, about 0.6 eV above the valence band (from 0.4 to 0.8 eV in this cell).", "A learned potential (PET-OMat) gave DFT its first guess, and found no other low minimum by pushing the atoms around this vacancy. A further starting structure for DFT had a new bond between two of the vacancy's anions. That gave no clearly lower form."]}, "run_times": {"this_property": ["The learned potential PET-OMat, relaxations of a supercell with a vacancy (63 atoms, 1 defect position): 31 s on 16 vCPUs (AMD EPYC).", "r²SCAN relaxation in a fixed cell, 5 runs (4 k-points): from 11 s (64 atoms, 4 steps) to 26 s (63 atoms, spin-polarised, 4 steps) on 16 vCPUs (AMD EPYC), summing to 93 s.", "r²SCAN single point, 5 runs: from 3 s (8 atoms, 32 k-points) to 33 s (63 atoms, 4 k-points, spin-polarised) on 4 vCPUs (AMD EPYC), summing to 1.7 min.", "r²SCAN single point, 7 runs (63 atoms, spin-polarised): from 17 s (4 k-points) to 32 s (3×3×3 k-mesh) on 16 vCPUs (AMD EPYC), summing to 2.5 min.", "Together these used 81 vCPU-minutes.", "Its runs, timed or not, include those on the perfect crystal, but not any shared ones behind its element's energy."]}}